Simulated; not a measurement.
{"material": "amorphous SiO₂/largely crystalline HfO₂ with an oxide layer of 75% Ba and 25% Sr", "family": "dipole layers between amorphous silica and largely crystalline hafnia", "design": {"dopant": "Sr", "codopant": "Ba", "share": 75}, "added_cations_1e14_per_cm2": {"Ba": 5.44, "Sr": 1.81}, "method": "Learned potentials made this structure. NEP89 quenched the two films, and PET-MAD relaxed them, and then, with every mass set to 25 u, melted the middle of the stack at 5000 K, held it at 3200 K for 4.5 ps, cooled it to 1400 K in 9 ps and then to 100 K, and relaxed it. r²SCAN at 500 eV (PAW, Γ point, dipole correction) then relaxed it for up to 12 steps, towards 0.12 eV/Å. Atoms tagged 0 stayed where the potentials put them, and those tagged 2 moved as one body. The undoped stacks' and crystalline oxides' values were calculated beforehand in the DFT code, with the same PAW files. A threshold shift is the vacuum step of a blank, which is the same stack with a layer of HfO₂, less this stack's.", "check_against_measurements": "This method missed its check: for six elements, differences between mean shifts were 0.32 V off, where 0.25 was allowed and predicting no change gives 0.44. That supports a large change's direction, and not its size. The other quantities are unchecked. No measured shift was compared for Ba. Measured with Sr alone, in other stacks: the most negative of five caps of unknown dose (Kirsch et al., Applied Physics Letters, 2008), whose shifts were 0.25 to 0.6 V in size (Sivasubramani et al., VLSI Symposium 2007).", "limits": "There is no silicon channel, gate metal or fixed charge, and the layer was put at the interface by hand. The potentials have no explicit long-range electrostatics. PET-MAD's energies favour large dipoles more than r²SCAN's do, so it probably exaggerates differences between layers. The slab's free faces can set its gap. The melt's height is fixed by an assumed volume for each oxide, which the added thickness mostly repeats.", "note": "This is one small glass. Its step scatters from glass to glass by 0.6 to 1.2 V, depending on the layer, so only the mean of many is a prediction. A state's shares are as the DFT code divides it among the atoms, and another division would give other shares.", "zero_of_the_shifts": "The blank only adds HfO₂ to HfO₂, which should shift nothing, yet its vacuum step lies 0.26 ± 0.05 V from that of the stack with no layer, for an unknown cause. So the zero of these shifts is unsure by about that much, and those from the blank were mostly more negative than the measured ones.", "threshold_shift_of_all_cells_V": {"mean": -1.369, "standard_error": 0.078, "cells": 128, "mean_from_the_stack_with_no_layer": -1.104}, "r2SCAN": {"vacuum_step_hafnia_less_silica_eV": -0.924, "slab_gap_eV": 4.1, "highest_filled_state_shares": {"O": 0.95, "Si": 0.0, "Hf": 0.04, "Sr": 0.0, "Ba": 0.01}, "lowest_empty_state_shares": {"O": 0.55, "Si": 0.02, "Hf": 0.31, "Sr": 0.04, "Ba": 0.08}, "threshold_shift_V": -0.446, "largest_force_left_eV_per_angstrom": 0.114, "dopants": {"Ba": {"effective_coordination_number": 5.74, "oxygen_bond_angstrom": 2.732, "share_of_its_oxygens_on_Si": 0.6, "share_of_its_oxygens_on_Hf": 0.47}, "Sr": {"effective_coordination_number": 5.98, "oxygen_bond_angstrom": 2.582, "share_of_its_oxygens_on_Si": 0.31, "share_of_its_oxygens_on_Hf": 0.77}}, "Si_O_Si_bridges": 43, "oxygens_on_one_Si": 11, "O_O_bonds": 0}, "structure_from_the_learned_potentials": {"cell_angstrom": [10.5, 10.5, 30.0], "elements": "O O Si O O O O Si Si O O Si O O O Si O O Si Si Si O O Si O O O Si O O Si Si O O O O O Si Si O O O Si Si O O Si O O Si O O O O O O O O O Si O Si Si O O O O Si Si O O Si Hf O O O Hf Hf O O O Hf O Hf O Hf Hf O O Hf Hf O O O O Hf O O O O Hf Hf O Hf Hf O O O O O O O O O Hf Hf Hf Hf O O O O O Hf O O Hf O O O O Hf O O O Hf Hf O O O Hf O O O O Sr Sr Ba O Ba O O Ba Ba O Ba O O Ba O", "tags": "1000101110101100011011011111001100111011010100010001010111100101000010001122121211112122222221222112121221121122111212221221111111121222112212211111111111111111", "positions_angstrom": [[10.198, 3.341, 9.99], [0.514, 7.755, 8.214], [7.578, 5.099, 6.253], [5.448, 2.96, 7.607], [7.835, 8.975, 17.106], [6.96, 9.418, 6.036], [1.663, 1.96, 13.251], [9.284, 4.568, 10.571], [2.785, 0.406, 9.805], [1.35, 4.02, 5.668], [10.365, 6.39, 15.415], [0.034, 3.964, 6.653], [1.451, 1.443, 9.502], [2.2, 0.069, 11.444], [3.249, 5.728, 5.899], [6.077, 6.374, 8.507], [7.47, 6.648, 5.679], [9.711, 6.031, 9.818], [10.431, 1.719, 9.89], [3.808, 7.034, 6.663], [6.745, 3.184, 11.123], [7.795, 3.972, 10.202], [5.039, 7.69, 5.834], [9.314, 8.774, 17.732], [1.687, 8.326, 14.687], [10.226, 1.172, 11.401], [5.84, 2.158, 10.232], [5.638, 5.959, 11.552], [6.71, 7.757, 7.94], [0.316, 5.029, 7.844], [5.763, 0.537, 9.795], [1.016, 0.817, 12.369], [4.504, 6.445, 8.037], [2.979, 3.756, 7.74], [6.374, 0.854, 16.896], [4.408, 10.24, 10.268], [9.283, 4.999, 12.102], [4.164, 3.02, 8.564], [0.251, 7.947, 15.244], [8.071, 10.174, 13.021], [4.05, 3.232, 5.416], [1.922, 5.955, 9.71], [5.555, 2.891, 6.001], [9.27, 10.217, 14.14], [9.461, 0.794, 8.847], [3.743, 1.508, 8.972], [9.966, 0.881, 7.317], [6.885, 10.401, 10.867], [0.534, 10.145, 7.005], [2.902, 4.169, 6.149], [2.411, 9.718, 8.744], [6.35, 6.361, 10.101], [6.595, 4.036, 5.489], [7.367, 2.191, 12.269], [0.008, 2.388, 7.041], [5.472, 0.511, 13.053], [6.303, 6.921, 12.64], [2.344, 4.423, 11.94], [4.058, 6.258, 11.301], [0.559, 6.25, 8.855], [9.084, 4.483, 6.087], [6.892, 0.601, 12.375], [1.488, 8.949, 7.658], [4.052, 4.094, 9.849], [8.576, 0.774, 6.507], [6.12, 1.372, 5.826], [6.996, 5.216, 7.788], [7.029, 0.372, 6.762], [2.994, 5.099, 10.669], [2.605, 8.134, 6.773], [6.599, 0.377, 8.386], [6.583, 7.89, 6.315], [10.486, 3.611, 20.599], [2.577, 9.146, 20.954], [6.531, 5.463, 24.576], [1.612, 0.215, 22.77], [3.351, 3.492, 20.074], [2.723, 8.962, 23.052], [4.698, 1.906, 19.309], [9.389, 3.713, 22.571], [9.252, 4.083, 19.145], [4.984, 2.394, 17.259], [0.356, 8.345, 20.458], [4.407, 6.204, 18.245], [4.089, 1.965, 24.54], [2.069, 7.106, 20.221], [0.137, 0.212, 24.157], [4.142, 0.216, 22.576], [9.338, 1.964, 24.531], [2.726, 1.965, 23.061], [7.973, 5.462, 23.048], [9.336, 5.468, 24.527], [6.533, 8.958, 24.576], [2.808, 1.785, 20.987], [1.28, 1.963, 24.584], [5.388, 0.209, 24.161], [4.14, 3.712, 22.577], [0.402, 5.774, 20.465], [10.425, 1.668, 20.564], [6.859, 3.71, 22.769], [5.791, 7.544, 20.855], [5.386, 7.21, 24.154], [3.52, 1.886, 16.154], [5.387, 3.711, 24.162], [7.975, 1.962, 23.054], [8.081, 5.543, 21.003], [2.971, 5.361, 20.945], [1.61, 3.713, 22.771], [5.513, 7.164, 16.945], [5.425, 9.441, 20.628], [9.387, 7.212, 22.565], [6.859, 0.211, 22.767], [7.665, 2.466, 20.865], [8.897, 0.87, 15.196], [7.357, 4.024, 19.742], [0.134, 3.713, 24.159], [7.788, 2.41, 16.143], [2.723, 5.464, 23.054], [1.279, 5.465, 24.578], [9.391, 0.216, 22.569], [5.966, 5.77, 19.612], [4.137, 7.21, 22.57], [6.532, 1.959, 24.58], [3.836, 0.078, 20.009], [4.108, 7.454, 19.759], [9.362, 8.596, 14.495], [0.684, 10.376, 20.236], [4.448, 9.862, 18.158], [4.175, 4.179, 18.201], [7.076, 3.068, 18.006], [9.683, 9.954, 18.809], [0.134, 7.212, 24.151], [7.757, 8.406, 20.803], [1.606, 7.213, 22.759], [4.089, 8.96, 24.526], [7.973, 8.961, 23.046], [5.744, 9.333, 16.795], [2.043, 0.156, 18.904], [6.857, 7.212, 22.759], [1.281, 8.959, 24.576], [9.307, 7.082, 20.402], [9.338, 8.963, 24.522], [4.088, 5.465, 24.532], [4.571, 9.382, 15.315], [2.313, 6.559, 18.304], [0.281, 5.252, 17.612], [2.457, 10.145, 16.488], [8.316, 8.039, 11.272], [6.091, 3.226, 15.555], [3.87, 8.825, 12.966], [9.002, 3.901, 15.877], [0.099, 8.779, 16.698], [7.364, 0.377, 19.582], [7.601, 6.071, 15.341], [5.875, 4.351, 11.902], [4.128, 2.591, 13.647], [1.567, 3.597, 19.339], [9.286, 7.239, 18.373], [0.467, 4.208, 13.699], [0.223, 10.343, 13.416]]}, "structure_after_r2SCAN": {"cell_angstrom": [10.5, 10.5, 30.0], "elements": "O O Si O O O O Si Si O O Si O O O Si O O Si Si Si O O Si O O O Si O O Si Si O O O O O Si Si O O O Si Si O O Si O O Si O O O O O O O O O Si O Si Si O O O O Si Si O O Si Hf O O O Hf Hf O O O Hf O Hf O Hf Hf O O Hf Hf O O O O Hf O O O O Hf Hf O Hf Hf O O O O O O O O O Hf Hf Hf Hf O O O O O Hf O O Hf O O O O Hf O O O Hf Hf O O O Hf O O O O Sr Sr Ba O Ba O O Ba Ba O Ba O O Ba O", "tags": "1000101110101100011011011111001100111011010100010001010111100101000010001122121211112122222221222112121221121122111212221221111111121222112212211111111111111111", "positions_angstrom": [[10.217, 3.323, 10.001], [0.514, 7.755, 8.214], [7.578, 5.099, 6.253], [5.448, 2.96, 7.607], [8.111, 8.293, 16.868], [6.96, 9.418, 6.036], [1.729, 1.661, 13.37], [9.233, 4.521, 10.51], [2.825, 0.395, 9.774], [1.35, 4.02, 5.668], [10.567, 5.917, 15.095], [0.034, 3.964, 6.653], [1.458, 1.417, 9.47], [2.298, 0.034, 11.364], [3.249, 5.728, 5.899], [6.077, 6.374, 8.507], [7.47, 6.648, 5.679], [9.708, 5.986, 9.796], [10.46, 1.699, 9.899], [3.808, 7.034, 6.663], [6.815, 3.032, 11.116], [7.791, 3.832, 10.113], [5.039, 7.69, 5.834], [9.597, 8.108, 17.483], [1.847, 7.898, 14.333], [10.333, 1.211, 11.447], [5.851, 2.031, 10.285], [5.658, 5.786, 11.547], [6.71, 7.757, 7.94], [0.316, 5.029, 7.844], [5.831, 0.43, 9.816], [1.109, 0.644, 12.334], [4.504, 6.445, 8.037], [2.979, 3.756, 7.74], [6.641, 0.209, 16.545], [4.449, 10.169, 10.194], [9.123, 4.977, 12.034], [4.164, 3.02, 8.564], [0.442, 7.471, 14.924], [8.191, 9.972, 12.974], [4.05, 3.232, 5.416], [1.934, 5.96, 9.708], [5.555, 2.891, 6.001], [9.472, 9.822, 13.992], [9.461, 0.794, 8.847], [3.743, 1.508, 8.972], [9.966, 0.881, 7.317], [6.967, 10.248, 10.825], [0.534, 10.145, 7.005], [2.902, 4.169, 6.149], [2.411, 9.718, 8.744], [6.323, 6.264, 10.098], [6.595, 4.036, 5.489], [7.509, 2.02, 12.215], [0.008, 2.388, 7.041], [5.609, 0.317, 13.02], [6.334, 6.722, 12.644], [2.273, 4.214, 11.785], [4.061, 6.09, 11.367], [0.559, 6.25, 8.855], [9.084, 4.483, 6.087], [7.02, 0.42, 12.336], [1.488, 8.949, 7.658], [4.113, 4.094, 9.817], [8.576, 0.774, 6.507], [6.12, 1.372, 5.826], [6.996, 5.216, 7.788], [7.029, 0.372, 6.762], [2.984, 5.015, 10.633], [2.605, 8.134, 6.773], [6.599, 0.377, 8.386], [6.583, 7.89, 6.315], [10.785, 2.885, 20.283], [2.933, 8.408, 20.688], [6.907, 4.717, 24.296], [1.988, -0.531, 22.49], [3.662, 2.765, 19.803], [3.099, 8.216, 22.772], [5.023, 1.2, 19.074], [9.764, 2.967, 22.292], [9.56, 3.36, 18.82], [5.246, 1.695, 17.031], [0.698, 7.62, 20.224], [4.733, 5.512, 17.975], [4.464, 1.219, 24.261], [2.402, 6.376, 19.944], [0.512, -0.534, 23.878], [4.518, -0.53, 22.296], [9.713, 1.218, 24.252], [3.102, 1.219, 22.781], [8.348, 4.716, 22.769], [9.711, 4.722, 24.248], [6.908, 8.212, 24.297], [3.124, 1.041, 20.715], [1.655, 1.217, 24.304], [5.763, -0.537, 23.881], [4.515, 2.966, 22.297], [0.731, 5.051, 20.134], [10.72, 0.945, 20.277], [7.234, 2.964, 22.49], [6.128, 6.829, 20.588], [5.762, 6.464, 23.875], [3.73, 1.258, 15.971], [5.762, 2.965, 23.882], [8.35, 1.216, 22.774], [8.468, 4.79, 20.728], [3.307, 4.631, 20.664], [1.985, 2.967, 22.491], [5.768, 6.526, 16.661], [5.767, 8.714, 20.337], [9.762, 6.466, 22.285], [7.235, -0.535, 22.487], [8.03, 1.755, 20.587], [9.253, 0.396, 15.144], [7.681, 3.322, 19.491], [0.51, 2.967, 23.88], [8.007, 1.907, 15.921], [3.098, 4.718, 22.775], [1.654, 4.719, 24.298], [9.766, -0.53, 22.29], [6.34, 5.095, 19.313], [4.513, 6.464, 22.291], [6.907, 1.213, 24.301], [4.16, -0.638, 19.758], [4.439, 6.728, 19.499], [9.542, 8.171, 14.198], [1.01, 9.657, 20.017], [4.764, 9.212, 17.893], [4.496, 3.488, 17.969], [7.367, 2.334, 17.79], [9.981, 9.226, 18.609], [0.51, 6.466, 23.872], [8.11, 7.683, 20.538], [1.981, 6.467, 22.48], [4.465, 8.214, 24.247], [8.348, 8.215, 22.767], [6.015, 8.708, 16.5], [2.35, -0.588, 18.671], [7.232, 6.466, 22.479], [1.656, 8.213, 24.297], [9.657, 6.373, 20.125], [9.714, 8.217, 24.242], [4.463, 4.719, 24.252], [4.793, 8.782, 15.068], [2.639, 5.851, 18.013], [0.553, 4.597, 17.297], [2.706, 9.534, 16.277], [8.411, 7.759, 11.424], [6.263, 2.696, 15.399], [3.961, 8.588, 12.748], [9.157, 3.442, 15.609], [0.336, 8.224, 16.408], [7.686, -0.309, 19.289], [7.772, 5.612, 15.041], [5.943, 4.189, 11.899], [4.206, 2.316, 13.612], [1.884, 2.866, 19.066], [9.632, 6.564, 18.087], [0.381, 3.836, 13.456], [0.345, 9.955, 13.132]]}, "run_times": ["melt and quench of 2 cells with the learned potential PET-MAD, 64 runs (160 atoms): 3,698 to 8,943 s each on 4 vCPUs (AMD EPYC, Intel Xeon).", "r²SCAN relaxation, 128 runs (160 atoms): 133 to 767 s each on 16 vCPUs (AMD EPYC, Intel Xeon).", "HSE06 single point, 4 runs (160 atoms): 456 to 1,087 s each on 16 vCPUs (AMD EPYC, Intel Xeon)."]}